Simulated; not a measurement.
{"formula": "GaAs", "space_group": "F-43m", "property": "the optical frequencies, with the atoms that move in each", "method": {"name": "lattice dynamics at Γ, starting from the crystal as relaxed in AM05", "program": "VASP 6.6.1", "run_in": "AM05", "as_run": ["VASP calculated the vibrations at Γ from displacements in AM05, for the relaxed crystal."], "in_general": "The harmonic frequencies at the zone centre of the primitive cell are calculated in the ground state's own method and magnetic order, for a metal or an insulator. They leave out the longitudinal shift, anharmonicity and the rest of the zone, so they can't show that a crystal is stable. Against 15 or more crystals' measurements, r²SCAN's and HSE06's highest frequency was typically 2 or 3% off, more if soft. Our DFT code gives the force constants, or VASP the forces on displaced atoms, from which our own scripts take them. The scripts impose the crystal's symmetry and the acoustic sum rule, and find the modes."}, "notes": ["VASP calculated the vibrations at Γ from displacements in AM05, for the relaxed crystal."], "values": {"lowest_optical_vibration_at_Γ_in_cm⁻¹": 261, "highest_vibration_at_Γ_without_the_longitudinal_shift_in_cm⁻¹": 261}, "structure": {"cell": {"a": 5.669}, "sites": [["Ga", "4a", 0, 0, 0], ["As", "4c", 0.25, 0.25, 0.25]], "relaxed_in": "AM05", "starting_structure": "a measured one from the Crystallography Open Database"}, "notes_on_the_results": {"notes": ["Optical vibrations at Γ in cm⁻¹: 261 (×3). Its kinetic energy is 52% Ga and 48% As. In a polar crystal these are the transverse frequencies.", "Each element's frequency in cm⁻¹, if one of its atoms moved in every primitive cell, all in step, with the other atoms held, as a root mean square over sites and directions: Ga 188 and As 181. The root mean square of all the frequencies at Γ, with the three acoustic ones as zero, is 185 cm⁻¹."]}, "run_times": {"this_calculation": ["VASP, AM05 forces in one displaced cell for Γ phonons, 2 runs (2 atoms, 9×9×9 k-mesh): 24 to 36 s each on 16 vCPUs."]}}